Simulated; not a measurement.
{"formula": "Pu2Ir3Al", "space_group": "R-3m", "property": "orbital make-up of the electronic states", "method": {"name": "r²SCAN, with Löwdin's projections of the states", "program": "our DFT code", "known_error": "In our tests on 61 crystals, our DFT code and VASP agreed within 0.05 eV on a centre and 1 point on a share nine times in ten, but another choice of orbitals often changes a share by 10 to 60% of itself, and typically moves a centre by 0.1 eV, or by 0.3 for an early metal's d and 0.7 for a metal's p."}, "notes": ["Our DFT code projects the states on free atoms' orbitals, made orthogonal by Löwdin's method, and our own script averages over energy, so counts and shares are approximate.", "A shell's centre is the mean energy of the middle 80% of its filled states, over all its element's atoms, and its marks are the means around their 10% and 90% points. Its count includes its share of the bonds, so a formally empty shell has one too.", "Energies are from the Fermi level, and states are counted down to −12 eV, or −17 for Pu 6d and Al 3p. A shell may have gaps between its marks, so its centre is a mean and needn't be a level. Weight in a distant band can pull a mark far out, and the centre too.", "In reality the 5f states of Pu are much changed by spin–orbit coupling and by correlation, which are left out, so their figures are only a rough guide.", "Densities of states are of both spins, and are converged to about 5%, except beside narrow peaks and in dips. Those at the Fermi level are averaged over about 0.1 eV, so beside a steep edge they take in its tail.", "The rest of the states lies in shells that aren't named, such as most elements' outer s, or in no orbital, as between the atoms. Most metals' empty p shells aren't projected on, so their neighbours' counts and shares take in part of that weight.", "The d shell of Pu is wide enough to take in part of the neighbours' states, so its weight in the filled states and at the Fermi level can be too high.", "These states are calculated without spin–orbit coupling, which would split Ir 5d.", "The remaining notes are on the crystal's structure and ground state.", "A partly filled 5f shell has several states in r²SCAN, and a calculation can end in one that is up to 0.1 eV per atom above the lowest, with another gap and another ranking of the magnetic orders. In our tests, r²SCAN's volumes for metals with moments on plutonium ran from 6% too small to 10% too large.", "The ground state's moments on plutonium are the spins alone, without the orbital moments that spin–orbit coupling brings. The real moments on plutonium, and their order, may be quite different, and in many such metals they vanish.", "DFT can miss strong correlation in the 5f bands of plutonium, so the real states at the Fermi level may be quite different.", "r²SCAN can give a metal moments that are too large, or that the real one lacks, and can choose the wrong order."], "caution": "The crystal's structure or ground state is in some doubt; see the notes after the results.", "structure": {"cell": {"a": 5.623, "c": 11.708}, "sites": [["Pu", "6c", 0, 0, 0.3786], ["Ir", "9d", 0.5, 0, 0.5], ["Al", "3a", 0, 0, 0]], "relaxed_in": "r²SCAN", "starting_structure": "a guess, made by putting other elements into another crystal's structure, and relaxing or resizing it with learned potentials"}, "values": {"filled_shells": {"Pu 6d": {"electrons_per_atom": 2.5, "centre_eV": -3.19, "lower_mark_eV": -6.0, "upper_mark_eV": -0.7}, "Pu 5f": {"electrons_per_atom": 5.3, "centre_eV": -1.26, "lower_mark_eV": -2.7, "upper_mark_eV": -0.3}, "Ir 5d": {"electrons_per_atom": 7.9, "centre_eV": -2.9, "lower_mark_eV": -4.9, "upper_mark_eV": -1.0}, "Al 3p": {"electrons_per_atom": 1.9, "centre_eV": -3.65, "lower_mark_eV": -6.2, "upper_mark_eV": -0.9}}, "states_at_the_fermi_level_per_eV_per_atom": 0.92, "mean_states_per_eV_per_atom_in_ranges_from_the_fermi_level": {"−1.5 to 0 eV": 1.5, "−0.3 to 0 eV": 1.06, "0 to 0.3 eV": 0.9, "0 to 1.5 eV": 0.9}, "shares_at_the_fermi_level_percent": {"Pu 5f": 61, "Ir 5d": 20, "Pu 6d": 11, "Al 3p": 4, "the rest": 5}, "states_at_the_fermi_level_per_eV_per_atom_of_its_element": {"Pu 6d": 0.3, "Pu 5f": 1.68, "Ir 5d": 0.37, "Al 3p": 0.2}}, "ground_state": {"method": "r²SCAN", "program": "our DFT code", "energy_above_hull_meV_per_atom": 0, "magnetic_order": "antiferromagnetic"}, "notes_on_the_results": {"notes": ["Within 1.5 eV of the Fermi level the density of states, per eV and atom and averaged over about 0.1 eV, is highest (2.04) at −1.45 eV. Within 1.5 eV of the Fermi level it is lowest (0.52) at +1.05 eV.", "The remaining notes are on the crystal's structure and ground state.", "In its magnetic order, a distortion strains the crystal by up to 1.0% and shifts atoms by up to 0.03 Å, which is averaged out in the structure that is given."]}, "run_times": {"this_property": ["Our DFT code, r²SCAN single point with density of states (12 atoms, 245 k-points, 1,404-point k-mesh for the density of states, spin-polarised): 4.3 min on 16 vCPUs (Intel Xeon)."]}}